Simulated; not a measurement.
{"formula": "CuMnScSe3", "space_group": "P2_1/m", "property": "altermagnetism and spin splitting", "method": {"name": "r²SCAN", "program": "dft", "known_error": "Its classing of a given order agreed with a second analysis for all 137 antiferromagnets in our tests, so it is as sure as the calculated order and structure."}, "notes": ["The remaining notes are on the crystal's structure and ground state.", "r²SCAN can choose the wrong magnetic order, or give one to a crystal that really has none."], "caution": "The crystal's structure or ground state is in some doubt; see the notes after the results.", "structure": {"cell": {"a": 7.372, "b": 3.735, "c": 8.959, "beta": 101.43}, "sites": [["Cu", "2e", 0.0841, 0.25, 0.0794], ["Mn", "2e", 0.2035, 0.25, 0.7816], ["Sc", "2e", 0.6759, 0.25, 0.6745], ["Se", "2e", 0.069, 0.25, 0.3441], ["Se", "2e", 0.5955, 0.25, 0.3538], ["Se", "2e", 0.7269, 0.25, 0.9834]], "relaxed_in": "r²SCAN", "starting_structure": "a calculated one from the Open Quantum Materials Database"}, "values": {"is_altermagnet": false, "largest_spin_moment_within_a_sphere_μB": 4.46}, "ground_state": {"method": "r²SCAN", "program": "dft", "energy_above_hull_meV_per_atom": 81, "magnetic_order": "antiferromagnetic"}, "notes_on_the_results": {"notes": ["In the calculated order, spins are parallel out to 3.74 Å, and opposed in all of the Mn–Mn pairs at 5.58 Å and in none at 5.65 Å. The real crystal's pattern can be another.", "It isn't an altermagnet, since a translation takes one spin's atoms to the other's, which makes the two spins' bands the same at every k-point. None of the orders that were searched is one.", "The remaining notes are on the crystal's structure and ground state.", "Without a U, the gap in r²SCAN of a compound with moments on an open d shell can be several times too narrow."]}}